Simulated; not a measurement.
{"formula": "HgS", "space_group": "P6_3/m", "property": "Seebeck coefficient against doping and temperature", "of": {"carriers": "holes"}, "method": {"name": "Boltzmann equation at a constant relaxation time, on r²SCAN's bands with spin–orbit coupling and without rVV10", "program": "The DFT code and BoltzTraP2 26.3.1", "known_error": "In our tests on six undoped semimetals at 300 K, it had the wrong sign in four, and missed the measured coefficients by 9 to 177 μV/K. In later tests with the DFT code on ScAs and WSi₂, whose bands overlap by over 1 eV, it had the right signs, and missed their small coefficients by up to 7 μV/K. In our tests on 18 doped crystals with gaps under 1 eV in r²SCAN, it missed 76 measured coefficients by 24 μV/K in the median, and nine in ten by under 100. Our checks add no k-points between the lines that a note describes, so a value can occasionally be off by several times what they show, above all where many bands cross near an edge, as in a supercell."}, "notes": ["The undoped values hang on the gap, and the coefficient above all on the assumption that electrons and holes have the same relaxation time.", "Each mass is that of one parabolic band with as many holes and the same conductivity or Seebeck coefficient. Those are of the holes alone, and count the undoped crystal's own among them.", "While one sign of carrier conducts, the coefficient depends on how the relaxation time changes with energy, and not on its length. The second set of values has scattering in proportion to the density of states, which in doped crystals missed measurements by more, nearly always falling short, and sometimes had the wrong sign.", "The highest power factor is sought among the dopings of 10¹⁷ to 10²¹ per cm³ that give the coefficient the carriers' own sign, and leave the Fermi level within 0.5 eV of the gap.", "Doping only moves the Fermi level in the static crystal's bands, which is crude at 10²¹ per cm³. Phonon drag and polarons are left out, and whether the crystal can be so doped or so heated isn't calculated."], "caution": "Some of these results are doubtful; see the notes after them.", "values": {"net_doping_per_cm3": [1e+18, 1e+19, 1e+20, 1e+21], "seebeck_coefficient_microvolt_per_K": {"300 K": [213, 192, 68, 8], "600 K": [-17, 167, 126, 26], "900 K": [-41, 36, 155, 47]}, "seebeck_coefficient_with_scattering_by_density_of_states_microvolt_per_K": {"300 K": [-176, 92, 14, -5], "600 K": [-114, -129, 23, -2], "900 K": [-88, -105, -51, 2]}, "seebeck_coefficient_by_axis_microvolt_per_K": {"a": {"300 K": [23, 236, 89, 48], "600 K": [-147, 34, 126, 87], "900 K": [-152, -120, 115, 102]}, "c": {"300 K": [236, 188, 65, 5], "600 K": [27, 190, 126, 21], "900 K": [9, 88, 160, 41]}}, "conductivity_over_relaxation_time_1e18_per_ohm_m_s": {"300 K": [0.24, 1.5, 8.3, 25], "600 K": [1.0, 1.3, 6.9, 25], "900 K": [2.3, 2.1, 5.8, 25]}, "conductivity_over_relaxation_time_by_axis_1e18_per_ohm_m_s": {"a": {"300 K": [0.039, 0.17, 1.6, 2.0], "600 K": [0.4, 0.28, 1.2, 2.9], "900 K": [1.0, 0.79, 1.1, 3.7]}, "c": {"300 K": [0.63, 4.1, 22, 70], "600 K": [2.3, 3.3, 18, 70], "900 K": [4.7, 4.8, 15, 68]}}, "undoped_seebeck_coefficient_microvolt_per_K": {"300 K": -53, "600 K": -44, "900 K": -48}, "undoped_seebeck_coefficient_with_scattering_by_density_of_states_microvolt_per_K": {"300 K": -179, "600 K": -107, "900 K": -86}, "undoped_seebeck_coefficient_by_axis_microvolt_per_K": {"a": {"300 K": -198, "600 K": -156, "900 K": -154}, "c": {"300 K": -15, "600 K": -2, "900 K": 1}}, "undoped_conductivity_over_relaxation_time_1e18_per_ohm_m_s": {"300 K": 0.21, "600 K": 1.1, "900 K": 2.3}, "undoped_conductivity_over_relaxation_time_by_axis_1e18_per_ohm_m_s": {"a": {"300 K": 0.065, "600 K": 0.44, "900 K": 1.1}, "c": {"300 K": 0.49, "600 K": 2.4, "900 K": 4.7}}, "undoped_carriers_of_each_sign_per_cm3": {"300 K": 3.4e+17, "600 K": 2.8e+18, "900 K": 8e+18}, "fermi_level_below_the_valence_band_top_eV": {"300 K": [-0.05, 0.01, 0.12, 0.42], "600 K": [-0.12, -0.06, 0.09, 0.42], "900 K": [-0.17, -0.12, 0.05, 0.4]}, "conductivity_mass_in_electron_masses": {"300 K": [0.17, 0.19, 0.34, 1.1], "600 K": [0.29, 0.3, 0.41, 1.1], "900 K": [0.42, 0.42, 0.51, 1.1]}, "seebeck_mass_in_electron_masses": {"300 K": [0.41, 0.42, 0.5, 0.25], "600 K": [0.49, 0.49, 0.53, 0.44], "900 K": [0.52, 0.53, 0.54, 0.52]}, "highest_power_factor_over_relaxation_time_1e10_W_per_m_K2_s": {"300 K": 5.6, "600 K": 11, "900 K": 14}, "doping_at_that_power_factor_per_cm3": {"300 K": 2e+19, "600 K": 7e+19, "900 K": 1e+20}, "seebeck_coefficient_at_that_power_factor_microvolt_per_K": {"300 K": 156, "600 K": 146, "900 K": 139}, "gap_of_these_bands_eV": 0.09}, "structure": {"cell": {"a": 10.221, "c": 4.07}, "sites": [["Hg", "6h", 0.0651, 0.3706, 0.25], ["S", "6h", 0.0975, 0.6749, 0.25]], "relaxed_in": "r²SCAN+rVV10", "starting_structure": "a calculated one from the Alexandria database"}, "ground_state": {"method": "r²SCAN+rVV10", "program": "dft", "energy_above_hull_meV_per_atom": 139, "magnetic_order": "none"}, "notes_on_the_results": {"notes": ["The undoped crystal's own electrons and holes change the coefficient by 10 μV/K or more up to 10¹⁸ per cm³ at 300 K, up to 10¹⁹ at 600 K and up to 10²⁰ at 900 K, and the second set's often at heavier doping and lower temperature too. Those values, of which some even have their sign reversed, hang on the gap, and on giving electrons and holes the same relaxation time. r²SCAN usually makes a gap too narrow. HSE06 gives these bands a gap of 0.67 eV.", "The bands have a gap of 0.09 eV, against a gap of 0.10 eV without spin–orbit coupling. A narrow gap or an overlap can change much with the method, and these results with it.", "Within 0.3 eV of their top, the valence bands have maxima at Γ (one valley).", "The sums count the calculated bands' states within 1.2 eV of the band edges, with BoltzTraP2's limit on the Fermi function's argument (fd._FD_XMAX) set to 60. For the second set, our script finds the mean squared velocity at each energy in bins of 0.005 meV, on up to eight randomly shifted k-meshes.", "BoltzTraP2 interpolated the bands from 439 k-points that symmetry leaves distinct, and misses further points near the edges by about 1 meV. The crystal's lattice planes lie up to 8.9 Å apart, so each k-point near a band edge was put on a line of 16 across the zone, at right angles to those planes. As a check, the sums were repeated with lines of half as many, and on a coarser mesh of the interpolated bands, each time with other random shifts. That changes the given tables of Seebeck coefficients and conductivities by 3% or less, with a coefficient's size taken as at least 86 μV/K and at most 500.", "The values without an axis are for grains of all orientations side by side. It can conduct under 5% as well in the plane of a and b as it does at best, so the coefficient there is of little use, and a few carriers of the other sign can set it.", "The remaining notes are on the crystal's structure and ground state.", "The crystal lies 139 meV per atom above another structure of this formula, a measured one (COD 9012082) in space group P3_221.", "In r²SCAN+rVV10, a gap as narrow as this crystal's is often half the real one, or less."]}, "run_times": {"this_property": ["r²SCAN single point, 2 runs (12 atoms): 8 s (54 k-points) and 18 s (300 k-points) on 4 vCPUs (AMD EPYC).", "r²SCAN single point with band energies (12 atoms, 160 k-points, bands at 109 k-points): 21 s on 16 vCPUs (AMD EPYC).", "r²SCAN single point with band energies (12 atoms, 160 k-points, bands at 4 k-points): 15 s on 4 vCPUs (AMD EPYC).", "r²SCAN+SOC single point with band energies, 4 runs (12 atoms, 160 k-points): from 35 s (bands at 48 k-points) to 44 s (bands at 51 k-points) on 16 vCPUs (Intel Xeon), summing to 2.7 min.", "r²SCAN+SOC single point with band energies, 2 runs (12 atoms, 160 k-points): 75 s (bands at 151 k-points) and 2.8 min (bands at 152 k-points) on 16 vCPUs (Intel Xeon).", "BoltzTraP2, band interpolation and Boltzmann transport, 3 runs (12 atoms, 7 bands): from 13 s (367 irreducible k-points) to 20 s (439 irreducible k-points) on 4 vCPUs (Intel Xeon), summing to 51 s.", "BoltzTraP2, band interpolation and search for valleys (12 atoms, 7 bands, 142 irreducible k-points): 4 s on 4 vCPUs (AMD EPYC).", "Together these used 2.0 vCPU-hours."]}}